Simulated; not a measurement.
{"material": "amorphous In₅₂Zn₄₈ oxide", "family": "amorphous oxide semiconductors", "design": {"base": "Zn", "second": "In", "second_percent": 52, "third": null, "third_percent": 0, "fourth": null, "fourth_percent": 0}, "nominal_atomic_percent": {"In": 23.01, "O": 55.75, "Zn": 21.24}, "method": "One cell of this glass, which learned potentials quenched from the melt and DFT then relaxed. One cell's values scatter about the glass's. Springs kept the hot anions from pairing. So fast a quench leaves more disorder than a real glass has, and the composition may really crystallise or unmix. VASP then calculated the cells in r²SCAN+rVV10 at one k-point, without spin. A cell counts as relaxed if no force is over 0.15 eV/Å. A learned potential proposes how the ions follow a strain or a field, and directions in which it slides are pinned. That can leave one cell's modulus a fifth too high. The moduli are Voigt's averages, an upper bound. Neighbours are counted within 1.32 times the cation's usual distance to its three nearest anions, and their means are over the cations. The mean bond length averages each kind of bond's median. The formation energy is from the elements' crystals and molecules, whose runs had their own cutoff and k-meshes, with no correction. The electrons' responses are plain r²SCAN's. ε∞ is from our DFT code, by perturbation theory on a 3×3×3 mesh, with the cells as VASP had relaxed them. The ions' part of κ is VASP's, with Born charges from a finite field at one k-point. The spectrum is VASP's, of independent electrons on a 3×3×3 mesh, with the empty bands raised by HSE06's shift. Tauc's line is fitted where α is 30,000 to 200,000 per cm, and no gap is given where it ends well below the cells' lowest transitions. The index is at 633 nm, from our DFT code's ε∞, with that spectrum's dispersion.", "check_against_measurements": {"summary": "Against measurements on dense films and bulk glasses of oxides and oxynitrides, this method's mean error, and its root-mean-square error in a change, were: density 1% low and 5% (45 cases); Young's modulus 18% low and 21% (29 cases); index 1% high and 3% (34 cases); dielectric constant κ 3% low and 37% (76 cases); Tauc gap 13% low and 23% (31 cases, and 1 with no value). Over amorphous materials of all sorts, they were 1% high and 2% for 50 bond lengths, and 1% high and 13% for 53 coordination numbers. No formation energy or thermal conductivity was compared. Those cases had ε∞ from VASP's finite field at one k-point, so the index and κ with our DFT code's ε∞ haven't been compared with measurements.", "properties": {"density": {"bar": "met", "least_change_taken_as_resolved": "12%"}, "Young's modulus": {"bar": "missed, with an error in a change of 21% (23% among films), against a bar of 11% and 64% for predicting no change", "least_change_taken_as_resolved": "26%"}, "refractive index": {"bar": "missed, with an error in a change of 4.1% among films, against a bar of 3.5% and 19% for predicting no change", "least_change_taken_as_resolved": "7%"}, "dielectric constant κ": {"bar": "missed, with an error in a change of 37% (45% among films), against a bar of 15% and 90% for predicting no change", "least_change_taken_as_resolved": "57%"}, "mean bond length": {"bar": "missed, with an error in a change of 2.7% among films, against a bar of 2% and 22% for predicting no change", "least_change_taken_as_resolved": "4%"}, "mean coordination number": {"bar": "missed, with an error in a change of 13% (15% among films), against a bar of 10% and 69% for predicting no change", "least_change_taken_as_resolved": "17%"}}}, "atoms_in_the_cell": {"In": 22, "O": 54, "Zn": 21}, "density_g_per_cm3": 6.283, "youngs_modulus_gpa": 94.559, "mean_coordination": 4.744, "mean_bond_length_angstrom": 2.081, "formation_energy_ev_per_atom": -1.662, "static_dielectric_constant": 15.337, "refractive_index": 2.272, "bulk_modulus_gpa": 95.751, "shear_modulus_gpa": 35.405, "electronic_dielectric_constant": 4.579, "hse06_gap_between_levels_at_gamma_ev": 2.02, "failures": [], "structure_from_the_learned_potential": {"cubic_cell_side_angstrom": 10.834, "positions_angstrom": {"In": [[3.908, 10.515, 6.693], [6.843, 0.362, 7.615], [10.544, 3.517, 4.906], [0.669, 10.479, 6.087], [7.837, 9.047, 0.166], [2.351, 4.898, 10.235], [4.558, 3.02, 7.61], [5.046, 6.731, 6.967], [7.489, 3.605, 9.742], [8.511, 0.17, 4.894], [8.089, 6.239, 5.098], [9.511, 8.644, 3.078], [2.505, 7.984, 4.043], [8.814, 0.973, 1.626], [1.995, 7.985, 8.476], [10.789, 3.324, 0.807], [0.027, 5.907, 2.531], [3.389, 8.093, 1.041], [2.098, 5.129, 6.425], [0.792, 10.222, 0.482], [1.697, 1.585, 8.976], [9.457, 9.331, 8.25]], "O": [[0.681, 1.709, 5.335], [2.141, 9.392, 2.167], [8.035, 1.972, 8.418], [8.503, 4.096, 5.332], [2.942, 3.297, 8.881], [6.62, 7.503, 0.737], [6.539, 2.351, 2.929], [6.176, 6.894, 8.7], [9.175, 1.653, 3.586], [2.113, 3.681, 1.142], [10.09, 4.024, 2.818], [4.118, 1.881, 5.83], [0.13, 1.271, 1.43], [6.074, 6.999, 5.208], [4.905, 0.923, 8.374], [1.548, 5.898, 8.518], [7.312, 9.646, 8.922], [4.436, 7.903, 3.146], [8.877, 4.997, 9.105], [10.573, 10.095, 4.185], [10.571, 10.792, 9.482], [2.375, 1.467, 3.113], [1.383, 8.306, 10.474], [4.094, 4.936, 6.654], [7.098, 1.504, 5.816], [1.882, 7.077, 5.777], [0.375, 5.382, 0.31], [5.105, 10.78, 3.559], [7.337, 5.475, 3.259], [1.804, 4.143, 4.505], [4.545, 4.596, 2.901], [2.418, 0.648, 10.672], [7.739, 9.367, 3.874], [6.347, 3.958, 7.956], [9.148, 7.888, 9.696], [7.178, 0.081, 0.778], [9.62, 9.762, 1.286], [0.402, 8.671, 7.313], [4.756, 1.862, 0.767], [3.909, 8.382, 7.784], [4.534, 9.389, 10.631], [9.363, 10.738, 6.751], [3.724, 6.378, 10.714], [0.203, 2.952, 9.43], [8.833, 2.593, 0.264], [0.048, 4.826, 6.557], [1.973, 6.556, 2.578], [10.019, 6.929, 4.267], [6.536, 4.655, 0.425], [5.798, 9.83, 6.261], [2.082, 0.193, 7.556], [2.594, 9.864, 5.086], [9.419, 7.076, 1.576], [8.833, 7.211, 6.794]], "Zn": [[5.487, 8.723, 9.128], [5.608, 1.641, 4.534], [2.554, 2.352, 4.833], [5.851, 9.046, 4.372], [7.684, 6.093, 1.485], [2.693, 4.69, 2.796], [5.5, 3.5, 1.674], [10.725, 7.065, 6.163], [3.218, 10.597, 3.301], [8.108, 6.609, 8.49], [5.607, 6.209, 10.482], [7.975, 3.524, 3.451], [2.87, 1.921, 1.304], [4.407, 0.446, 10.241], [7.698, 3.152, 6.789], [5.391, 6.166, 3.481], [5.79, 0.636, 1.917], [10.623, 4.674, 8.484], [0.431, 0.97, 3.372], [9.567, 1.549, 9.432], [10.572, 7.127, 10.689]]}}, "structure_relaxed_by_dft": {"cubic_cell_side_angstrom": 10.797, "positions_angstrom": {"In": [[3.914, 10.475, 6.658], [6.847, 0.356, 7.581], [10.493, 3.495, 4.889], [0.668, 10.443, 6.078], [7.815, 9.017, 0.171], [2.337, 4.878, 10.188], [4.557, 3.007, 7.574], [5.008, 6.714, 6.936], [7.451, 3.576, 9.719], [8.46, 0.177, 4.879], [8.062, 6.249, 5.088], [9.494, 8.614, 3.072], [2.481, 7.957, 4.039], [8.765, 0.987, 1.645], [1.999, 7.985, 8.442], [10.749, 3.307, 0.795], [0.034, 5.883, 2.524], [3.364, 8.056, 1.048], [2.097, 5.088, 6.422], [0.782, 10.183, 0.477], [1.679, 1.572, 8.922], [9.402, 9.256, 8.196]], "O": [[0.687, 1.708, 5.37], [2.102, 9.362, 2.166], [8.006, 1.972, 8.385], [8.472, 4.11, 5.316], [2.913, 3.296, 8.808], [6.593, 7.483, 0.746], [6.562, 2.322, 2.895], [6.133, 6.868, 8.667], [9.178, 1.659, 3.605], [2.112, 3.664, 1.127], [10.033, 4.009, 2.802], [4.107, 1.862, 5.805], [0.129, 1.27, 1.424], [6.048, 6.984, 5.189], [4.903, 0.924, 8.334], [1.548, 5.893, 8.482], [7.283, 9.606, 8.895], [4.412, 7.874, 3.124], [8.841, 4.975, 9.109], [10.54, 10.06, 4.185], [10.531, 10.728, 9.434], [2.362, 1.479, 3.11], [1.39, 8.275, 10.442], [4.096, 4.903, 6.606], [7.063, 1.524, 5.793], [1.942, 7.043, 5.787], [0.372, 5.354, 0.307], [5.081, 10.742, 3.537], [7.324, 5.485, 3.248], [1.775, 4.135, 4.482], [4.54, 4.556, 2.91], [2.401, 0.642, 10.622], [7.712, 9.333, 3.844], [6.321, 3.969, 7.947], [9.108, 7.848, 9.67], [7.152, 0.087, 0.753], [9.583, 9.742, 1.29], [0.399, 8.634, 7.275], [4.738, 1.858, 0.752], [3.91, 8.381, 7.751], [4.507, 9.354, 10.614], [9.301, 10.703, 6.738], [3.703, 6.348, 10.678], [0.197, 2.937, 9.389], [8.793, 2.582, 0.268], [0.038, 4.821, 6.531], [1.977, 6.533, 2.563], [10.009, 6.904, 4.268], [6.527, 4.643, 0.436], [5.809, 9.802, 6.222], [2.091, 0.141, 7.554], [2.584, 9.832, 5.072], [9.397, 7.061, 1.574], [8.791, 7.219, 6.789]], "Zn": [[5.469, 8.701, 9.104], [5.591, 1.641, 4.498], [2.544, 2.354, 4.83], [5.826, 8.997, 4.339], [7.681, 6.061, 1.456], [2.688, 4.657, 2.784], [5.485, 3.477, 1.663], [10.707, 7.022, 6.158], [3.197, 10.566, 3.284], [8.055, 6.57, 8.475], [5.584, 6.188, 10.453], [7.953, 3.548, 3.424], [2.851, 1.899, 1.293], [4.385, 0.439, 10.186], [7.676, 3.165, 6.769], [5.378, 6.144, 3.466], [5.76, 0.612, 1.892], [10.573, 4.665, 8.456], [0.431, 0.965, 3.365], [9.526, 1.52, 9.4], [10.545, 7.095, 10.639]]}}, "run_times": ["melt and quench on the learned potential PET-MAD-S 1.6, 6 runs (97 to 104 atoms): 8,099 to 9,887 s each on 4 vCPUs (AMD EPYC).", "r²SCAN response to a field in our DFT code, 4 runs (97 to 104 atoms): 29 to 34 s each on one H100."]}